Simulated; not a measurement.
{"material": "amorphous SiO₂/largely crystalline HfO₂ with an oxide layer of 50% Ge and 50% Li, at 3.6×10¹⁴ cations/cm²", "family": "thinner and thicker dipole layers between amorphous silica and largely crystalline hafnia", "design": {"dopant": "Li", "codopant": "Ge", "share": 50, "cations": 4}, "added_cations_1e14_per_cm2": {"Ge": 1.81, "Li": 1.81}, "method": "Learned potentials made this structure. NEP89 quenched the two films, and PET-MAD relaxed them, and then, with every mass set to 25 u, melted the middle of the stack at 5000 K, held it at 3200 K for 4.5 ps, cooled it to 1400 K in 9 ps and then to 100 K, and relaxed it. r²SCAN at 500 eV (PAW, Γ point, dipole correction) then relaxed it for up to 12 steps, towards 0.12 eV/Å. Atoms tagged 0 stayed where the potentials put them, and those tagged 2 moved as one body. The undoped stacks' and crystalline oxides' values were calculated beforehand in the DFT code, with the same PAW files. A threshold shift is the vacuum step of a blank, which is the same stack with a layer of HfO₂, less this stack's. The blank's layer has as many cations as this one. What HSE06 adds to the blank is taken from a blank with eight. No cell was tested for whether bonds still join the silica to the hafnia.", "check_against_measurements": "At this dose the method failed its check. With La, Al and Y, mean shifts from the blank were 0.165 V off, where predicting no shift gives 0.166, though the three came out in the measured order. From the stack with no layer, which wasn't the check's zero, they were 0.05 V off. The measured values were interpolated or scaled from other doses, and the other elements and quantities are unchecked at this one. No measured shift was compared for Ge. No measured shift was compared for Li.", "limits": "There is no silicon channel, gate metal or fixed charge, and the layer was put at the interface by hand. The potentials have no explicit long-range electrostatics. PET-MAD's energies favour large dipoles more than r²SCAN's do, so it probably exaggerates differences between layers. The slab's free faces can set its gap. The melt's height is fixed by an assumed volume for each oxide, which the added thickness mostly repeats.", "note": "This is one small glass. Its step scatters from glass to glass by 0.6 to 1.2 V, depending on the layer, so only the mean of many is a prediction. A state's shares are as the DFT code divides it among the atoms, and another division would give other shares.", "zero_of_the_shifts": "The blank only adds HfO₂ to HfO₂, which should shift nothing, yet its vacuum step lies 0.21 ± 0.05 V from that of the stack with no layer, for an unknown cause. So the zero of these shifts is unsure by about that much, and those from the blank were mostly more negative than the measured ones.", "threshold_shift_of_all_cells_V": {"mean": -0.476, "standard_error": 0.076, "cells": 126, "mean_from_the_stack_with_no_layer": -0.257}, "r2SCAN": {"vacuum_step_hafnia_less_silica_eV": 0.236, "slab_gap_eV": 3.749, "highest_filled_state_shares": {"O": 0.95, "Si": 0.0, "Hf": 0.05, "Li": 0.0, "Ge": 0.0}, "lowest_empty_state_shares": {"O": 0.68, "Si": 0.27, "Hf": 0.03, "Li": 0.0, "Ge": 0.03}, "threshold_shift_V": -1.649, "largest_force_left_eV_per_angstrom": 0.102, "dopants": {"Ge": {"effective_coordination_number": 3.98, "oxygen_bond_angstrom": 1.742, "share_of_its_oxygens_on_Si": 0.62, "share_of_its_oxygens_on_Hf": 0.38}, "Li": {"effective_coordination_number": 3.62, "oxygen_bond_angstrom": 1.996, "share_of_its_oxygens_on_Si": 0.71, "share_of_its_oxygens_on_Hf": 0.71}}, "Si_O_Si_bridges": 40, "oxygens_on_one_Si": 15, "O_O_bonds": 0}, "structure_from_the_learned_potentials": {"cell_angstrom": [10.5, 10.5, 27.0], "elements": "O O O O O Si Si Si Si O Si Si O O O O O O O O Si Si O O Si Si O O O O Si O O Si Si O O Si O O Si Si Si Si O Si O O O O O O Si Si O O O Si O O O O O Si O O O O O Si O O Hf O Hf Hf Hf Hf O O O O O O O O O O O Hf O O O O O O O O O O O O O O Hf Hf Hf O O O O O Hf Hf Hf O O O O O Hf Hf Hf Hf Hf Hf O Hf O Hf Hf O O O O O Hf Hf O O Hf O O O Li O O Ge O Li O O Ge", "tags": "011010011110010011100101011000111100001111111011100001110000000000111001221111211121211221222121121212211212212121211212122122221122111121222112111111111", "positions_angstrom": [[1.5, 6.109, 8.417], [0.003, 1.817, 10.97], [8.699, 7.002, 11.236], [9.453, 1.032, 5.09], [7.442, 5.979, 13.292], [4.208, 8.184, 6.095], [9.647, 2.476, 5.885], [9.848, 8.249, 13.906], [9.934, 8.06, 11.218], [1.668, 0.179, 11.902], [7.724, 5.282, 9.154], [3.072, 6.487, 8.283], [7.533, 4.379, 7.786], [9.756, 7.924, 17.166], [8.498, 3.562, 5.471], [2.8, 2.696, 7.409], [2.301, 1.551, 9.714], [9.39, 4.677, 12.59], [5.796, 7.683, 11.569], [9.347, 2.106, 7.448], [7.524, 4.675, 6.2], [3.404, 3.724, 12.417], [7.769, 8.031, 7.528], [1.351, 2.938, 18.334], [6.704, 9.218, 7.558], [0.021, 6.657, 8.712], [10.29, 9.576, 14.691], [3.265, 4.152, 5.324], [8.193, 6.123, 5.815], [9.105, 8.671, 5.288], [1.57, 1.623, 11.151], [4.627, 3.067, 11.538], [8.745, 0.782, 9.567], [5.287, 1.67, 12.054], [9.963, 10.041, 5.601], [0.976, 9.902, 5.082], [5.645, 8.907, 6.373], [2.952, 1.328, 8.273], [5.863, 0.808, 10.776], [9.588, 9.599, 11.1], [8.244, 5.577, 11.91], [5.484, 7.331, 10.048], [9.288, 0.69, 11.1], [4.095, 3.222, 15.528], [9.32, 5.64, 9.05], [2.338, 2.895, 5.852], [8.624, 1.143, 12.442], [3.978, 6.841, 9.654], [6.552, 6.452, 9.192], [3.351, 7.867, 7.448], [0.69, 3.065, 5.72], [9.98, 10.101, 7.223], [4.397, 5.188, 5.963], [5.008, 10.378, 9.769], [5.862, 9.049, 9.087], [4.835, 4.484, 16.159], [5.934, 4.643, 5.76], [2.359, 10.478, 5.697], [3.961, 5.355, 7.531], [3.424, 9.337, 5.275], [2.252, 0.192, 7.329], [2.692, 1.472, 5.102], [4.458, 0.77, 8.537], [8.807, 7.499, 6.421], [10.143, 7.243, 7.285], [4.354, 6.725, 5.348], [3.203, 5.308, 12.222], [0.289, 7.701, 9.901], [7.569, 4.708, 10.677], [9.003, 0.622, 8.005], [7.481, 0.161, 7.575], [3.844, 9.578, 10.538], [3.983, 4.862, 21.49], [5.133, 3.111, 21.914], [7.857, 8.446, 17.651], [7.713, 1.273, 17.688], [0.806, 6.665, 16.557], [9.03, 5.035, 14.614], [10.383, 3.121, 21.918], [1.452, 10.099, 18.32], [4.998, 6.759, 14.459], [10.076, 3.355, 14.707], [2.691, 3.118, 21.865], [7.535, 4.907, 15.98], [5.454, 4.862, 20.1], [7.531, 0.958, 15.658], [7.024, 7.854, 15.811], [5.453, 8.364, 20.098], [10.38, 10.12, 21.913], [6.499, 7.994, 13.665], [7.938, 10.118, 21.864], [7.98, 8.368, 19.906], [5.454, 1.365, 20.095], [0.995, 1.113, 16.335], [2.688, 10.115, 21.861], [1.82, 8.468, 16.255], [4.096, 0.766, 12.722], [2.732, 1.37, 19.906], [3.739, 3.533, 13.977], [2.731, 8.369, 19.901], [3.076, 8.469, 13.084], [5.13, 10.114, 21.911], [5.128, 6.612, 21.913], [6.84, 3.117, 18.229], [5.777, 6.216, 16.358], [1.319, 10.12, 20.388], [2.589, 1.282, 17.773], [7.982, 4.866, 19.909], [10.379, 6.617, 21.914], [3.871, 10.308, 17.537], [7.936, 6.621, 21.864], [8.356, 8.639, 13.429], [6.572, 3.114, 20.389], [0.25, 9.781, 16.653], [1.322, 3.121, 20.39], [6.69, 10.057, 18.238], [9.91, 6.854, 14.762], [7.983, 1.37, 19.907], [9.223, 2.704, 17.453], [7.94, 3.118, 21.865], [0.5, 3.074, 16.495], [3.981, 8.363, 21.487], [9.231, 8.367, 21.492], [3.168, 6.6, 13.717], [6.568, 6.614, 20.389], [9.234, 4.867, 21.493], [2.687, 6.619, 21.857], [3.986, 1.364, 21.489], [1.674, 6.78, 18.274], [8.248, 4.517, 17.833], [6.57, 10.116, 20.388], [0.203, 8.369, 20.102], [2.012, 5.93, 15.104], [5.842, 9.808, 14.108], [4.498, 7.252, 17.365], [2.071, 2.893, 12.005], [9.235, 1.37, 21.493], [3.1, 8.496, 17.862], [0.204, 1.373, 20.102], [2.732, 4.864, 19.904], [1.317, 6.618, 20.385], [7.11, 6.484, 18.113], [2.73, 2.884, 16.317], [0.202, 4.868, 20.1], [8.732, 0.216, 14.035], [6.271, 1.981, 13.281], [0.27, 7.873, 12.6], [3.187, 9.884, 12.157], [10.077, 5.02, 16.779], [9.724, 2.766, 12.778], [9.076, 10.278, 17.596], [4.924, 1.812, 15.684], [6.082, 0.938, 14.703]]}, "structure_after_r2SCAN": {"cell_angstrom": [10.5, 10.5, 27.0], "elements": "O O O O O Si Si Si Si O Si Si O O O O O O O O Si Si O O Si Si O O O O Si O O Si Si O O Si O O Si Si Si Si O Si O O O O O O Si Si O O O Si O O O O O Si O O O O O Si O O Hf O Hf Hf Hf Hf O O O O O O O O O O O Hf O O O O O O O O O O O O O O Hf Hf Hf O O O O O Hf Hf Hf O O O O O Hf Hf Hf Hf Hf Hf O Hf O Hf Hf O O O O O Hf Hf O O Hf O O O Li O O Ge O Li O O Ge", "tags": "011010011110010011100101011000111100001111111011100001110000000000111001221111211121211221222121121212211212212121211212122122221122111121222112111111111", "positions_angstrom": [[1.5, 6.109, 8.417], [-0.02, 1.665, 11.028], [8.692, 6.814, 11.244], [9.453, 1.032, 5.09], [7.399, 5.736, 13.278], [4.208, 8.184, 6.095], [9.647, 2.476, 5.885], [9.8, 7.977, 13.91], [9.88, 7.925, 11.234], [1.665, 0.015, 11.832], [7.733, 5.245, 9.16], [3.072, 6.487, 8.283], [7.533, 4.379, 7.786], [9.766, 7.549, 17.142], [8.498, 3.562, 5.471], [2.8, 2.696, 7.409], [2.255, 1.502, 9.692], [9.371, 4.459, 12.559], [5.784, 7.574, 11.579], [9.347, 2.106, 7.448], [7.524, 4.675, 6.2], [3.422, 3.557, 12.407], [7.769, 8.031, 7.528], [1.328, 2.519, 18.284], [6.704, 9.218, 7.558], [0.014, 6.629, 8.704], [10.247, 9.296, 14.694], [3.265, 4.152, 5.324], [8.193, 6.123, 5.815], [9.105, 8.671, 5.288], [1.553, 1.489, 11.15], [4.647, 2.908, 11.531], [8.772, 0.713, 9.567], [5.29, 1.509, 12.059], [9.963, 10.041, 5.601], [0.976, 9.902, 5.082], [5.645, 8.907, 6.373], [2.952, 1.328, 8.273], [5.882, 0.682, 10.768], [9.466, 9.446, 11.102], [8.229, 5.387, 11.911], [5.478, 7.242, 10.068], [9.251, 0.549, 11.118], [4.028, 2.942, 15.501], [9.327, 5.591, 9.016], [2.338, 2.895, 5.852], [8.576, 0.983, 12.46], [3.971, 6.798, 9.652], [6.563, 6.416, 9.192], [3.351, 7.867, 7.448], [0.69, 3.065, 5.72], [9.98, 10.101, 7.223], [4.397, 5.188, 5.963], [4.994, 10.317, 9.74], [5.864, 9.024, 9.051], [4.788, 4.153, 16.197], [5.934, 4.643, 5.76], [2.359, 10.478, 5.697], [3.961, 5.355, 7.531], [3.424, 9.337, 5.275], [2.252, 0.192, 7.329], [2.692, 1.472, 5.102], [4.458, 0.77, 8.537], [8.807, 7.499, 6.421], [10.143, 7.243, 7.285], [4.354, 6.725, 5.348], [3.229, 5.14, 12.204], [0.254, 7.648, 9.908], [7.554, 4.583, 10.634], [9.003, 0.622, 8.005], [7.481, 0.161, 7.575], [3.832, 9.488, 10.475], [3.992, 4.437, 21.444], [5.142, 2.686, 21.869], [7.875, 8.06, 17.643], [7.702, 0.886, 17.669], [0.802, 6.301, 16.522], [9.003, 4.726, 14.602], [10.392, 2.696, 21.873], [1.471, 9.719, 18.273], [4.943, 6.488, 14.461], [10.012, 3.024, 14.657], [2.7, 2.694, 21.82], [7.499, 4.546, 15.931], [5.463, 4.438, 20.055], [7.476, 0.676, 15.636], [7.022, 7.513, 15.781], [5.462, 7.939, 20.053], [10.389, 9.695, 21.868], [6.464, 7.748, 13.722], [7.947, 9.693, 21.819], [7.989, 7.943, 19.861], [5.464, 0.941, 20.05], [0.996, 0.742, 16.285], [2.698, 9.691, 21.816], [1.823, 8.092, 16.198], [4.087, 0.595, 12.688], [2.742, 0.946, 19.861], [3.756, 3.318, 13.955], [2.74, 7.945, 19.856], [3.073, 8.291, 13.018], [5.14, 9.69, 21.866], [5.137, 6.188, 21.868], [6.825, 2.718, 18.182], [5.762, 5.865, 16.332], [1.328, 9.696, 20.343], [2.595, 0.918, 17.715], [7.991, 4.442, 19.864], [10.388, 6.192, 21.869], [3.871, 9.935, 17.492], [7.946, 6.196, 21.819], [8.315, 8.385, 13.429], [6.581, 2.69, 20.344], [0.256, 9.417, 16.639], [1.331, 2.696, 20.345], [6.696, 9.651, 18.197], [9.885, 6.562, 14.714], [7.992, 0.945, 19.862], [9.206, 2.318, 17.41], [7.95, 2.693, 21.82], [0.473, 2.696, 16.447], [3.99, 7.939, 21.442], [9.241, 7.943, 21.447], [3.123, 6.42, 13.698], [6.577, 6.19, 20.344], [9.244, 4.442, 21.448], [2.696, 6.195, 21.812], [3.996, 0.939, 21.444], [1.685, 6.371, 18.216], [8.217, 4.117, 17.788], [6.579, 9.691, 20.343], [0.212, 7.945, 20.057], [1.982, 5.607, 15.012], [5.764, 9.551, 14.118], [4.518, 6.911, 17.36], [2.077, 2.744, 12.003], [9.244, 0.945, 21.448], [3.098, 8.131, 17.823], [0.214, 0.948, 20.057], [2.741, 4.44, 19.859], [1.326, 6.194, 20.34], [7.107, 6.08, 18.066], [2.642, 2.593, 16.234], [0.212, 4.444, 20.055], [8.723, 0.002, 14.044], [6.251, 1.764, 13.313], [0.241, 7.707, 12.589], [3.181, 9.72, 12.113], [10.042, 4.664, 16.7], [9.698, 2.564, 12.771], [9.06, 9.893, 17.535], [4.811, 1.502, 15.653], [6.019, 0.677, 14.696]]}, "run_times": ["melt and quench of 2 cells with the learned potential PET-MAD, 64 runs (153 atoms): 1,897 to 5,195 s each on 4 vCPUs (AMD EPYC, Intel Xeon).", "r²SCAN relaxation, 127 runs (153 atoms): 91 to 842 s each on 16 vCPUs (AMD EPYC, Intel Xeon).", "HSE06 single point, 4 runs (153 atoms): 380 to 517 s each on 16 vCPUs (AMD EPYC)."]}